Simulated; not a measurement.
{"step": "Al(CH3CH(CH2)CH3)Cl2* → AlCl2* + CH3CH(CH2)CH3*", "abbreviations": {"CH3CH(CH2)CH3": "isobutyl, C4H9"}, "face": "CoAl(110)", "about": "Part of a network of reactions for the thermal atomic layer deposition of CoAl on itself. The slab was cut from the crystal at rev-vdW-DF2's lattice (a = 2.839 Å), and is 6.2 Å thick, with its lowest 50% of atoms held and Al and Co outermost. It's the face that NiAl and RhAl have lowest in rev-vdW-DF2, and its surface energy is 5% above that of CoAl's own lowest, (210), at the middle of the film's range of chemical potentials. In rev-vdW-DF2's tests of this slab with Cl, CO and an adatom, a finer k-mesh than the energies' moved an energy of adsorption by up to 0.02 eV (0.8%), a wider cell (where the site was the same) by 0.006 eV (0.3%), and more held layers by 0.04 eV (1.9%), where the percentages are of those energies' mean size. The clean slab has no moment in rev-vdW-DF2, but r²SCAN+rVV10 has a magnetic state that is 41 meV an atom lower, which isn't used.", "method": "Plane-wave PAW DFT in our DFT code. rev-vdW-DF2 made the structures and vibrations, from starts that learned potentials proposed, and r²SCAN+rVV10, optB88-vdW and RPBE are single points on those structures. optB88-vdW is close kin to rev-vdW-DF2, so their agreement shows little, and RPBE has no dispersion, so it binds large fragments too weakly. A star marks what is adsorbed. Each fragment is alone in its cell on a clean face, where a film that grows is crowded and rough. Energies are electronic, with no zero-point energy unless they say so. The slab is Al32Co32, with its lowest 32 atoms held, in a cell of 0.91 nm² by 25 Å, with a dipole correction. Its k-mesh is 2×2 shifted for structures and 3×3 shifted for energies, which are extrapolated from a Gaussian smearing of 0.2 eV. Each energy had a search for lower electronic states. rev-vdW-DF2's also tested for a magnet, and the other methods have spin only where it found one. Wavenumbers are with the slab held still, so by the reduced mass the stretch of a bond to one of its atoms is too low, by up to about half where that atom is much the lighter. Reactants and products are each at their lowest found, and apart, from runs that aren't among those timed here. Free molecules and solids were relaxed in rev-vdW-DF2 too, in cells and meshes of their own, and each method has one cutoff for them and the slab. Atoms count as bonded within 1.22 times the sum of their covalent radii plus 0.1 Å, and hollows of different stacking aren't told apart.", "search": "The learned potential PET-MAD began 18 scans and 40 guesses with the bonds half made, and refined the lowest, which it also tried at 24 other places. Another learned potential climbed from 32 copies of the lowest tops. DFT tried 3 of the lowest paths, and a lower one may exist. Moves between sites and conformers are taken to be faster than the step. One calculator jumped between all these structures, which is the likely cause of any warning on its trajectory's energy.", "known_errors": ["Against 15 barriers of small molecules on Ru, Rh, Ir and NiAl, derived from measurements (three are those of functionals that match molecular beams, one of them RPBE), the mean absolute error was 0.41 eV (46% of the mean size) in rev-vdW-DF2, 0.50 (55%) in r²SCAN+rVV10, 0.35 (39%) in optB88-vdW and 0.16 (18%) in RPBE. On average rev-vdW-DF2 put the 7 from the gas 0.56 eV (77%) too low, the 5 splittings on the surface 0.29 eV (31%) too low and the 3 recombinations 0.28 eV (22%) too high. In rev-vdW-DF2, 29 differences between them of over 0.2 eV (0.87 on average) were 58% off, and 86% had the right sign. So rev-vdW-DF2 missed our pass mark (0.2 eV and 25%, with differences under 50% off and 85% right in sign). RPBE met it. Trends between faces are barely tested. No measured case had a halogen, a precursor or a large ligand, or was on Mo or a silicide.", "In all 26 whole reactions that were checked against tabulated enthalpies (of metal halides, carbonyls and RuO₄), all four methods put the way from the gaseous precursor to the film too far uphill, by a mean 1.6 to 1.9 eV a molecule (47% to 57% of the mean size). Their spread doesn't show this error, and how it's shared among the steps is unknown.", "A random 162 steps were searched again on PET-MAD alone, about three times as hard and from another seed. In rev-vdW-DF2 its top was over 0.1 eV lower (about 14% of a typical barrier) in 24, and that much higher in 11. Only 10 of the lower ones were converged saddles that lead to the products, and those were at most 0.5 eV lower.", "As a test of the program alone, VASP made r²SCAN+rVV10 single points on the same structures for 1099 steps of smaller fragments without spin. Its barriers differed from our DFT code's by a mean 0.004 eV (0.6% of their mean size), and by at most 0.03."], "outcome": "On the lowest proposed path DFT found no saddle, and its start relaxed straight to the products. The top is no stationary point: DFT relaxed it with its reacting coordinates held where PET-MAD's path was highest, and with springs on any other bond within the adsorbate that was about to part.", "top_above_the_reactants_eV": {"r²SCAN+rVV10": 0.02, "optB88-vdW": 0.23, "RPBE": 0.21}, "top_above_the_free_molecule_eV": {"r²SCAN+rVV10": -2.16, "optB88-vdW": -1.83, "RPBE": -0.29, "signs": "agree"}, "reaction_energy_eV": {"rev-vdW-DF2": -0.21, "r²SCAN+rVV10": -0.46, "optB88-vdW": -0.04, "RPBE": -0.29, "range": "0.42 eV, 168% of their mean size (0.42 eV without RPBE)", "signs": "agree"}, "rates": {"about": "By transition-state theory, at kT/h over the highest in free energy of the top and the two sides, with no tunnelling, diffusion or count of equivalent paths. Where two fragments meet, a constant is per site, and is to be multiplied by both coverages. The adsorbate's atoms vibrate harmonically on a rigid slab, with imaginary modes and those under 50 cm⁻¹ raised to that, which understates the entropy of what is loosely bound.", "°C": [200, 300, 400], "forward": {"rev-vdW-DF2_zero_point_change_to_the_top_eV": 0.0, "rev-vdW-DF2_prefactor_over_the_top_at_300_°C_per_s": "2.2e+12", "log10_rate_constant_per_s": {"rev-vdW-DF2": [11.1, 11.3, 11.5], "r²SCAN+rVV10": [12.2, 12.2, 12.3], "optB88-vdW": [10.0, 10.4, 10.7], "RPBE": [10.1, 10.5, 10.8], "range": [2.2, 1.8, 1.6], "range_without_RPBE": [2.2, 1.8, 1.6]}}, "backward": {"rev-vdW-DF2_zero_point_change_to_the_top_eV": 0.01, "rev-vdW-DF2_prefactor_over_the_top_at_300_°C_per_s": "1.0e+12", "log10_rate_constant_per_s": {"rev-vdW-DF2": [8.3, 9.0, 9.4], "r²SCAN+rVV10": [6.8, 7.7, 8.3], "optB88-vdW": [9.1, 9.6, 9.9], "RPBE": [6.5, 7.5, 8.1], "range": [2.6, 2.1, 1.8], "range_without_RPBE": [2.3, 1.9, 1.6]}}, "from_the_gas": {"about": "Of an ideal gas that is trapped at every collision, and then either leaves or takes this step, on 15 sites a nm².", "collisions_per_site_and_s_at_10_Pa": [6500.0, 5900.0, 5400.0], "log10_chance_per_collision": {"rev-vdW-DF2": [0.0, 0.0, 0.0], "r²SCAN+rVV10": [0.0, 0.0, 0.0], "optB88-vdW": [0.0, 0.0, 0.0], "RPBE": [-2.7, -3.2, -3.5], "range": [2.7, 3.2, 3.5], "range_without_RPBE": [0.0, 0.0, 0.0]}}}, "in_rev-vdW-DF2": {"apart": {"Al(CH3CH(CH2)CH3)Cl2*": "Al to 1 Al and 1 Co; Cl to 1 Co", "AlCl2*": "Al to 2 Al and 1 Co; Cl to 1 Co", "CH3CH(CH2)CH3*": "C to 1 Al and 2 Co"}, "along_the_path": {"top": {"eV_against_the_top_on_the_structures_mesh": 0.0, "parting_Al1–C2_Å": 2.82, "bonded": "Al to 2 Al and 2 Co; C to 1 Al and 1 Co; H to 1 Co"}, "after": {"eV_against_the_top_on_the_structures_mesh": -0.21, "parting_Al1–C2_Å": 3.66, "bonded": "Al to 2 Al and 1 Co; C to 1 Al and 2 Co; C to 1 Co; H to 1 Co"}}, "at_the_top": {"bonds_to_the_slab_Å": {"Al1–Co(s)": [2.31, 2.71], "Al1–Al(s)": [2.86, 2.87], "C2–Co(s)": [2.12], "C2–Al(s)": [2.51], "H6–Co(s)": [1.7]}, "own_bonds_Å": {"C2–C5": 1.55, "C5–H6": 1.17, "C5–C7": 1.53, "C5–C11": 1.53, "Al1–Cl15": 2.17, "Al1–Cl16": 2.17}, "bader_charge_e": -0.06, "bader_charges_e": {"Al1": 1.95, "C2": -0.33, "C5": 0.04, "C7": 0.02, "C11": 0.02, "Cl15": -0.81, "Cl16": -0.81}, "work_function_eV": {"clean": 5.0, "with_it": 5.1}, "d_band_centre_of_the_bonded_atoms_when_clean_eV": -0.72, "largest_move_of_a_slab_atom_Å": 0.25, "wavenumbers_cm-1": "19 26 49 61 72 97 109 113 123 144 179 216 239 255 313 356 402 440 471 529 564 792 824 914 935 1026 1046 1086 1153 1205 1240 1347 1361 1372 1408 1422 1430 1437 1462 2204 2802 2852 2907 2915 2969 2982 2996 3001", "structure_Å": "Al1 0.00 0.00 1.92; C2 1.19 2.56 1.90; H3 1.13 1.76 2.67; H4 0.26 3.14 2.13; C5 2.39 3.42 2.37; H6 2.98 3.99 1.54; C7 3.45 2.58 3.08; H8 4.36 3.16 3.28; H9 3.75 1.68 2.50; H10 3.04 2.22 4.04; C11 1.93 4.57 3.27; H12 1.21 5.23 2.75; H13 1.44 4.16 4.16; H14 2.79 5.19 3.58; Cl15 1.50 -0.89 3.21; Cl16 -1.53 0.95 3.13; Al(s) -1.40 1.52 -0.06; Al(s) 1.95 -0.83 -0.02; Co(s) 1.14 1.57 0.03; Co(s) -0.54 -0.80 -0.19; Al(s) 0.22 3.83 -0.04; Co(s) 2.73 3.80 -0.13"}}, "notes": ["Another path has a saddle in rev-vdW-DF2, at +0.36 eV from this top.", "No barrier was sought between the gas and its adsorbed state."], "run_times": ["a search for a fragment's poses with the learned potential PET-MAD (80 atoms): 902 s on 16 vCPUs (AMD EPYC).", "a search for a step's saddles with the learned potential PET-MAD (80 atoms): 1,019 s on 16 vCPUs (Intel Xeon).", "rev-vdW-DF2 search for a saddle and its ends in our DFT code, with the learned potential PET-MAD choosing the steps, 2 runs (80 atoms): 354 to 2,816 s each on 16 vCPUs (AMD EPYC, Intel Xeon).", "rev-vdW-DF2 relaxation of a slab in our DFT code (64 atoms): 17 s on 16 vCPUs (AMD EPYC).", "rev-vdW-DF2 single point on a slab in our DFT code, with a search for lower electronic states, 3 runs (64 to 80 atoms): 11 to 570 s each on 16 vCPUs (AMD EPYC).", "r²SCAN+rVV10 single point on a slab in our DFT code, with a search for lower electronic states, 2 runs (64 to 80 atoms): 66 to 163 s each on 16 vCPUs (AMD EPYC, Intel Xeon).", "optB88-vdW single point on a slab in our DFT code, with a search for lower electronic states, 2 runs (64 to 80 atoms): 23 to 48 s each on 16 vCPUs (AMD EPYC, Intel Xeon).", "RPBE single point on a slab in our DFT code, with a search for lower electronic states, 2 runs (64 to 80 atoms): 18 to 38 s each on 16 vCPUs (AMD EPYC).", "searches for saddles and their ends with a learned potential, and not DFT (80 atoms): 40 s on one shared H100.", "rev-vdW-DF2 force constants of an adsorbate by finite differences in our DFT code, 3 runs (80 atoms): 421 to 699 s each on 16 vCPUs (AMD EPYC, Intel Xeon)."]}